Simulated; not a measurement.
{"formula": "SrLaAu2", "space_group": "P4/mmm", "property": "Bader charges", "method": {"name": "r²SCAN, with Bader's analysis of the density", "program": "our DFT code", "known_error": "In our tests on over 100 crystals, our DFT code's and VASP's mean charges of an element differed by 0.01 e in the median, and by about 0.3 e at most, in perchlorates, where our DFT code's match a calculation with all the electrons."}, "notes": ["A Bader charge is not an oxidation state: in a salt it's usually smaller, and in an alloy it also counts how the atoms share the space.", "Our own script averages the atoms' charges, and gives any maximum of the density on a bond between two like atoms of a non-metal or metalloid to those atoms.", "Electrons between the atoms, as in an electride, count as an atom's unless the density has a maximum there.", "The values leave out spin–orbit coupling."], "structure": {"cell": {"a": 5.374, "c": 3.732}, "sites": [["Sr", "1a", 0, 0, 0], ["La", "1c", 0.5, 0.5, 0], ["Au", "2e", 0, 0.5, 0.5]], "relaxed_in": "r²SCAN", "starting_structure": "a calculated one from the Alexandria database"}, "values": {"mean_charges_e": {"Sr": 1.36, "La": 1.48, "Au": -1.42}, "mean_basin_volumes_Å3": {"Sr": 18.7, "La": 23.3, "Au": 32.9}}, "ground_state": {"method": "r²SCAN", "program": "our DFT code", "energy_above_hull_meV_per_atom": 56, "magnetic_order": "none"}, "notes_on_the_results": {"notes": ["The remaining notes are on the crystal's structure and ground state.", "Another structure of this formula, one from Alexandria in space group Amm2, lies 32 meV per atom below the crystal."]}, "run_times": {"this_property": ["Our DFT code, r²SCAN single point with Bader charges (4 atoms, 1,944 k-points): 32 s on 4 vCPUs (Intel Xeon)."]}}